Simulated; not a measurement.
{"formula": "Rb3AlSb2", "space_group": "Ibam", "property": "relaxed structure and formation energy", "method": {"name": "r²SCAN+rVV10", "program": "dft"}, "notes": ["The values with spin–orbit coupling rest on a further run, with no atom moved. All the others leave it out.", "The hull is built from a list of measured and predicted phases of these elements, in the same method. Most of those were relaxed by a learned potential and then loosely by DFT, which in a few left the potential's cell as it was.", "A label such as Rb1 counts that element's sites, in the structure's order.", "The formation energy is relative to bcc Rb, fcc Al and rhombohedral Sb.", "Our list of phases has no other structure of this formula, so none was compared.", "Without spin–orbit coupling, a narrow gap in r²SCAN+rVV10 of a compound of Sb, Te, Hg or Tl can be too wide as well as too narrow."], "values": {"formation_energy_eV_per_atom": -0.55, "energy_above_hull_meV_per_atom": 3, "cohesive_energy_eV_per_atom": 2.52, "band_gap_eV": 0.92, "gap_is_direct": true, "least_direct_gap_eV": 0.92, "density_g_per_cm3": 3.62, "volume_Å3_per_atom": 40.29, "magnetic_order": "none", "formation_energy_with_spin_orbit_eV_per_atom": -0.551, "band_gap_with_spin_orbit_eV": 0.92, "least_direct_gap_with_spin_orbit_eV": 0.92, "dimensions_of_bonding": 3, "is_polar": false, "nearest_neighbours_Å": {"Al–Sb": 2.76, "Rb–Sb": 3.57}, "neighbours": {"Rb1": "4 Sb at 3.62 Å and 6 Rb (2 at 3.62 and 4 at 4.13 Å)", "Rb2": "5 Sb at 3.57 to 4.10 Å, 2 Al at 3.70 Å and 4 Rb (2 at 4.13 and 2 at 4.36 Å)", "Al": "4 Sb at 2.76 Å, 2 Al at 3.62 Å and 4 Rb at 3.70 Å", "Sb": "2 Al at 2.76 Å (82° apart) and 6 Rb at 3.57 to 3.86 Å [1 more Rb at 4.10 Å]"}, "lowest_mixture_of_other_formulas": [{"formula": "Rb6AlSb3", "space_group": "P2_1/m", "share_of_atoms": 0.556, "formation_energy_eV_per_atom": -0.573, "structure_is_from": "the Materials Project"}, {"formula": "Rb3Al2Sb3", "space_group": "P2_1/m", "share_of_atoms": 0.444, "formation_energy_eV_per_atom": -0.528, "structure_is_by_analogy": true}], "energy_above_that_mixture_meV_per_atom": 3}, "structure": {"cell": {"a": 8.681, "b": 15.373, "c": 7.246}, "sites": [["Rb", "4a", 0, 0, 0.25], ["Rb", "8j", 0.2058, 0.3248, 0], ["Al", "4b", 0.5, 0, 0.25], ["Sb", "8j", 0.1771, 0.5909, 0]], "relaxed_in": "r²SCAN+rVV10", "before_relaxation": {"source": "a calculated one, made by putting other elements into a structure from the Materials Project or the Crystallography Open Database and relaxing it with the learned potential PET-OMat", "space_group": "Ibam", "cell": {"a": 8.981, "b": 15.577, "c": 7.33}, "sites": [["Rb", "4a", 0, 0, 0.25], ["Rb", "8j", 0.1884, 0.3216, 0], ["Al", "4b", 0.5, 0, 0.25], ["Sb", "8j", 0.1779, 0.5883, 0]]}}, "notes_on_the_results": {"notes": ["DFT reaches this structure both by itself and after a learned potential has taken the relaxation's first steps. No distortion of lower symmetry was looked for, except any that an order of spins or orbitals brings, so the crystal may be unstable against one.", "The relaxed crystal is itself among the listed phases, one from OQMD.", "No moments survive from a start with parallel spins.", "The band gap is direct, at Γ."], "on_the_method": {"known_error": "On compounds with a large volume per atom in our tests, it missed measured formation enthalpies by 0.06 eV per atom and volumes by 1.7% on average. Its competing phases and elements may have used any of our builds. Put on one zero, their energies agreed within 0.13 meV per atom in nine of ten, but about one magnetic run in fifty ended in another state."}}, "run_times": {"relaxation_and_ground_state": ["r²SCAN+rVV10 single point, 3 runs (12 atoms): from 22 s (24 k-points, spin-polarised) to 23 s (3×3×3 k-mesh, spin-polarised) on 4 vCPUs (Intel Xeon), summing to 67 s.", "r²SCAN+rVV10 relaxation, 3 runs (12 atoms): from 6 s (24 k-points, 5 steps) to 10 s (48 k-points, 7 steps) on 16 vCPUs, summing to 25 s.", "r²SCAN+rVV10 single point with band energies (12 atoms, 48 k-points, bands at 66 k-points): 13 s on 16 vCPUs (AMD EPYC).", "r²SCAN+rVV10 single point with band energies (12 atoms, 48 k-points, bands at 5 k-points): 9 s on 4 vCPUs (AMD EPYC).", "r²SCAN+rVV10+SOC single point with band energies (12 atoms, 32 k-points, bands at 11 k-points): 13 s on 16 vCPUs (Intel Xeon).", "Together these used 19 vCPU-minutes."]}}